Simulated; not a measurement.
{"formula": "CuAlHfS4", "space_group": "Imma", "property": "Bader charges", "method": {"name": "r²SCAN, with Bader's analysis of the density", "program": "our DFT code", "known_error": "In our tests on over 100 crystals, our DFT code's and VASP's mean charges of an element differed by 0.01 e in the median, and by about 0.3 e at most, in perchlorates, where our DFT code's match a calculation with all the electrons."}, "notes": ["Sites are numbered by element in the order of the structure's list, and are given only where an element's atoms differ by 0.05 e or more.", "A Bader charge is not an oxidation state: in a salt it's usually smaller, and in an alloy it also counts how the atoms share the space.", "Our own script averages the atoms' charges, and gives any maximum of the density on a bond between two like atoms of a non-metal or metalloid to those atoms.", "The values leave out spin–orbit coupling.", "The remaining notes are on the crystal's structure and ground state.", "r²SCAN puts Cu's and Ag's filled d levels too high, so such a compound's gap is typically 0.6 to 1.1 eV too narrow, and can close."], "structure": {"cell": {"a": 7.129, "b": 7.208, "c": 10.253}, "sites": [["Cu", "4e", 0, 0.25, 0.6332], ["Al", "4c", 0.25, 0.25, 0.25], ["Hf", "4a", 0, 0, 0], ["S", "8h", 0, 0.0218, 0.2481], ["S", "8i", 0.2486, 0.25, 0.0067]], "relaxed_in": "r²SCAN", "starting_structure": "a calculated one from the Alexandria database"}, "values": {"mean_charges_e": {"Cu": 0.6, "Al": 2.35, "Hf": 2.25, "S": -1.3}, "charges_of_unlike_sites_e": {"S1": -1.36, "S2": -1.24}, "mean_basin_volumes_Å3": {"Cu": 14.1, "Al": 4.8, "Hf": 12.0, "S": 25.2}}, "ground_state": {"method": "r²SCAN", "program": "our DFT code", "energy_above_hull_meV_per_atom": 40, "magnetic_order": "none"}, "run_times": {"this_property": ["Our DFT code, r²SCAN single point with Bader charges (14 atoms, 144 k-points): 34 s on 4 vCPUs (AMD EPYC)."]}}